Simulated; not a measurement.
{"formula": "Y6ZrO12", "space_group": "R-3", "property": "phonon spectrum", "method": {"name": "harmonic phonons by finite displacements in r²SCAN", "program": "The DFT code for the forces and phonopy 4.13 for the interpolation, with our own scripts for the force constants and sums", "known_error": "In our tests of r²SCAN on magnetic insulators, mostly with a U, the highest optical frequency at Γ, without any longitudinal shift, was typically 1% from the measured one and at worst 35% (17 crystals), and the entropy, which lacks the spins' part, up to 22% too low (4)."}, "notes": ["The force constants are from frozen waves at 8 distinct wavevectors, on a superlattice that is at least 12 Å across.", "Its magnetic state has less symmetry than its space group, as has any distortion that comes with it, which can split modes, and where it makes two kinds of one named point, the softer is listed.", "The sums over the modes are given whether or not the crystal survives to each temperature, and leave out anharmonicity, thermal expansion and the spins' part.", "An instability between the calculated wavevectors could be missed, as could a weak one to a uniform strain.", "The Debye temperature is that of a Debye spectrum with the same mean frequency, and can lie far from the usual one, which rests on the sound waves.", "The dispersion's lines are in the reciprocal axes of the conventional cell, and run from Γ up to the wave that doubles the primitive cell. A point with * is interpolated, which is least sure for the lowest branches, and can make a real mode imaginary. The moments make some equivalent directions unlike. Each line is only one of those, and its indices don't say which. Without the LO–TO splitting, its longitudinal modes may be too low at ζ = 0, and any interpolated point is less sure.", "Wavevectors q are in the reciprocal axes of the conventional cell. After ≡ comes the shortest equivalent one.", "The remaining notes are on the crystal's structure and ground state.", "Where the moments lie on non-metals, the gap in r²SCAN can be far narrower than a hybrid functional's.", "r²SCAN can choose the wrong magnetic order, or give one to a crystal that really has none."], "caution": "Some of these results are doubtful; see the notes after them.", "structure": {"cell": {"a": 9.9, "c": 9.264}, "sites": [["Y", "18f", 0.0592, 0.265, 0.655], ["Zr", "3a", 0, 0, 0], ["O", "18f", 0.0404, 0.204, 0.8918], ["O", "18f", 0.0482, 0.2269, 0.3976]], "relaxed_in": "r²SCAN", "starting_structure": "a calculated one from the Alexandria database"}, "values": {"has_imaginary_modes": false, "highest_frequency_cm-1": 702, "optical_frequencies_at_gamma_cm-1": [126, 140, 142, 144, 144, 146, 154, 163, 164, 186, 187, 198, 207, 214, 218, 233, 234, 243, 248, 273, 274, 287, 292, 295, 299, 307, 316, 321, 326, 335, 346, 349, 357, 362, 364, 375, 375, 388, 392, 402, 413, 424, 424, 446, 446, 472, 476, 524, 525, 549, 561, 571, 583, 697], "frequencies_at_zone_boundary_cm-1": {"q = (1/2, 0, 1/2)": [79, 89, 102, 108, 119, 127, 137, 150, 152, 154, 165, 169, 176, 184, 185, 203, 214, 220, 232, 245, 252, 257, 267, 269, 282, 286, 301, 301, 304, 310, 321, 324, 334, 344, 351, 356, 359, 375, 382, 388, 395, 401, 406, 414, 434, 444, 457, 464, 492, 497, 525, 543, 560, 564, 579, 585, 697], "q = (0, 1/2, 1)": [85, 107, 109, 113, 119, 129, 133, 139, 146, 154, 163, 168, 171, 186, 191, 210, 218, 225, 225, 251, 256, 256, 263, 275, 278, 282, 298, 300, 304, 312, 321, 325, 332, 340, 344, 346, 357, 370, 382, 385, 387, 397, 402, 417, 428, 438, 446, 478, 490, 505, 515, 548, 563, 565, 578, 609, 696], "q = (0, 1/2, 1) ≡ (1/2, 1/2, 0)": [99, 104, 112, 115, 123, 129, 133, 140, 150, 152, 157, 169, 174, 180, 204, 214, 215, 218, 218, 239, 257, 264, 265, 272, 276, 283, 293, 296, 301, 305, 318, 328, 332, 337, 343, 354, 358, 370, 380, 380, 396, 404, 411, 422, 427, 443, 456, 473, 483, 503, 515, 546, 558, 563, 583, 611, 697], "q = (0, 0, 3/2) ≡ (0, 1, 1/2)": [101, 116, 118, 124, 125, 129, 132, 137, 142, 143, 150, 154, 163, 168, 196, 222, 226, 233, 235, 248, 249, 261, 266, 273, 275, 278, 282, 288, 298, 313, 313, 322, 327, 334, 347, 353, 359, 363, 385, 388, 393, 407, 411, 418, 424, 432, 440, 490, 494, 507, 511, 537, 556, 589, 592, 606, 695]}, "dispersion_cm-1": {"(ζ, 0, 0)": {"ζ = 0": [0, 0, 0, 126, 140, 142, 143, 144, 146, 155, 163, 164, 186, 187, 198, 207, 214, 219, 233, 234, 243, 248, 273, 274, 287, 292, 295, 299, 307, 316, 321, 326, 335, 346, 349, 357, 362, 364, 375, 375, 389, 392, 403, 413, 424, 425, 446, 446, 472, 476, 524, 525, 549, 561, 571, 583, 697], "ζ = 3/4*": [84, 89, 110, 116, 123, 128, 134, 141, 148, 151, 158, 162, 171, 185, 196, 211, 217, 224, 241, 244, 253, 256, 267, 275, 282, 286, 290, 296, 304, 312, 320, 323, 325, 332, 340, 350, 356, 363, 374, 390, 400, 402, 410, 415, 435, 438, 459, 474, 490, 502, 519, 544, 557, 567, 587, 596, 698], "ζ = 3/2": [99, 104, 112, 115, 123, 129, 133, 140, 150, 152, 157, 169, 174, 180, 204, 214, 215, 218, 218, 239, 257, 264, 265, 272, 276, 283, 293, 296, 301, 305, 318, 328, 332, 337, 343, 354, 358, 370, 380, 380, 396, 404, 411, 422, 427, 443, 456, 473, 483, 503, 515, 546, 558, 563, 583, 611, 697]}, "(ζ, ζ, 0)": {"ζ = 0": [0, 0, 0, 126, 140, 142, 143, 144, 146, 155, 163, 164, 186, 187, 198, 207, 214, 219, 233, 234, 243, 248, 273, 274, 287, 292, 295, 299, 307, 316, 321, 326, 335, 346, 349, 357, 362, 364, 375, 375, 389, 392, 403, 413, 424, 425, 446, 446, 472, 476, 524, 525, 549, 561, 571, 583, 697], "ζ = 1/3*": [76, 85, 109, 122, 128, 131, 137, 143, 151, 152, 154, 169, 170, 173, 196, 206, 218, 221, 235, 247, 253, 262, 263, 273, 281, 287, 294, 296, 306, 316, 317, 324, 328, 337, 341, 353, 360, 372, 383, 390, 393, 398, 401, 412, 427, 437, 443, 469, 485, 501, 511, 548, 554, 570, 581, 590, 700], "ζ = 1/2": [85, 107, 109, 113, 119, 129, 133, 139, 146, 154, 163, 168, 171, 186, 191, 210, 218, 225, 225, 251, 256, 256, 263, 275, 278, 282, 298, 300, 304, 312, 321, 325, 332, 340, 344, 346, 357, 370, 382, 385, 387, 397, 402, 417, 428, 438, 446, 478, 490, 505, 515, 548, 563, 565, 578, 609, 696]}, "(0, 0, ζ)": {"ζ = 0": [0, 0, 0, 126, 140, 142, 143, 144, 146, 155, 163, 164, 186, 187, 198, 207, 214, 219, 233, 234, 243, 248, 273, 274, 287, 292, 295, 299, 307, 316, 321, 326, 335, 346, 349, 357, 362, 364, 375, 375, 389, 392, 403, 413, 424, 425, 446, 446, 472, 476, 524, 525, 549, 561, 571, 583, 697], "ζ = 3/4*": [73, 92, 104, 109, 118, 121, 129, 139, 151, 160, 162, 168, 178, 190, 198, 211, 218, 224, 235, 240, 256, 260, 269, 273, 278, 283, 286, 300, 310, 315, 316, 324, 332, 337, 346, 351, 354, 370, 380, 383, 398, 408, 413, 427, 439, 445, 460, 475, 490, 503, 521, 529, 551, 571, 589, 601, 696], "ζ = 3/2": [101, 116, 118, 124, 125, 129, 132, 137, 142, 143, 150, 154, 163, 168, 196, 222, 226, 233, 235, 248, 249, 261, 266, 273, 275, 278, 282, 288, 298, 313, 313, 322, 327, 334, 347, 353, 359, 363, 385, 388, 393, 407, 411, 418, 424, 432, 440, 490, 494, 507, 511, 537, 556, 589, 592, 606, 695]}}, "density_of_states": {"bin_width_cm-1": 40, "percent_of_modes": [0, 1, 6, 11, 8, 8, 9, 11, 9, 9, 8, 4, 5, 4, 5, 1, 0, 2]}, "mean_frequency_cm-1": 316, "mean_frequency_by_element_cm-1": {"Y": 187, "Zr": 221, "O": 388}, "debye_temperature_of_the_mean_frequency_K": 605, "widest_gap_cm-1": 84, "branch_groups": [{"branches": 56, "range_cm-1": [0, 611], "kinetic_energy_percent": {"O": 63, "Y": 32}}, {"branches": 1, "range_cm-1": [695, 702], "kinetic_energy_percent": {"O": 98}}], "zero_point_energy_meV_per_atom": 58.7, "vibrational_free_energy_meV_per_atom": {"50 K": 59, "100 K": 57, "200 K": 48, "298 K": 31, "600 K": -58, "1000 K": -234}, "vibrational_entropy_J_per_K_mol_atoms": {"50 K": 0.9, "100 K": 4.3, "200 K": 12.8, "298 K": 20.2, "600 K": 35.7, "1000 K": 48.0}, "isochoric_heat_capacity_J_per_K_mol_atoms": {"50 K": 2.4, "100 K": 8.1, "200 K": 16.5, "298 K": 20.2, "600 K": 23.6, "1000 K": 24.4}, "isochoric_specific_heat_at_298_K_J_per_g_K": 0.471, "mean_on_site_force_constant_N_per_m": {"Y": 217, "Zr": 326, "O": 157}, "rms_displacement_along_one_axis_at_298_K_Å": {"Y": 0.065, "Zr": 0.06, "O": 0.078}, "rms_displacement_along_one_axis_at_0_K_Å": {"Y": 0.035, "Zr": 0.033, "O": 0.056}, "rms_displacement_by_axis_at_298_K_Å": {"Y": {"c": 0.064, "perpendicular to c": 0.065}, "Zr": {"c": 0.065, "perpendicular to c": 0.058}, "O": {"c": 0.079, "perpendicular to c": 0.078}}}, "ground_state": {"method": "r²SCAN", "program": "dft", "energy_above_hull_meV_per_atom": 78, "magnetic_order": "antiferromagnetic", "kind_of_order_is_decided_in_this_method": false}, "notes_on_the_results": {"notes": ["No Born charges could be had, so the LO–TO splitting is left out near Γ, and the top of each band of modes may be too low. So may the highest frequency, and any gap between the bands may be too wide or not be real.", "The zone's boundary is listed only where a wave doubles the cell. The softest mode there has 66% of its kinetic energy on Y, 17% on Zr and 17% on O.", "The forces are those of its calculated antiferromagnetic order at 0 K.", "The remaining notes are on the crystal's structure and ground state.", "The magnetic order is undecided, since the lowest states are too close to rank with confidence.", "In its magnetic order, a distortion strains the crystal by up to 2.0% and shifts atoms by up to 0.10 Å, which is averaged out in the structure that is given."]}, "run_times": {"this_property": ["r²SCAN single point, 271 runs (spin-polarised): from 98 s (38 atoms, 144 k-points) to 7.7 min (76 atoms, 72 k-points) on 16 vCPUs, summing to 19 h.", "PBEsol single point, 2 runs (38 atoms, spin-polarised): 17 s (24 k-points) and 82 s (196 k-points) on 16 vCPUs (AMD EPYC).", "PBEsol relaxation, 2 runs (38 atoms, spin-polarised): 49 s (100 k-points, 2 steps) and 81 s (40 k-points, 10 steps) on 16 vCPUs (AMD EPYC).", "PBEsol single point with band energies (38 atoms, 196 k-points, bands at 248 k-points, spin-polarised): 3.0 min on 16 vCPUs (AMD EPYC).", "phonopy, phonon spectrum and thermal properties from given force constants (19 atoms): 3 s on 4 vCPUs (AMD EPYC).", "phonopy, phonon density of states from given force constants (19 atoms): 1 s on 4 vCPUs (AMD EPYC).", "phonopy, phonon dispersion from given force constants (19 atoms): 1 s on 4 vCPUs (Intel Xeon).", "Together these used 307 vCPU-hours."]}}